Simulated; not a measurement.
{"formula": "CsPb2F5", "space_group": "I4/mmm", "property": "refractive index and optical absorption", "method": {"name": "r²SCAN with spin–orbit coupling, by independent particles, with the shift that would give HSE06's gap without the coupling, and without excitons, local fields or phonons", "program": "dft", "known_error": "In our tests it missed 15 measured gaps of compounds of Tl, Pb or Bi by 0.4 eV on average, mostly too low, and eight refractive indices were 4% too high."}, "notes": ["Each transition is smeared by 0.1 eV, which limits how well an onset is placed.", "Local fields would lower the index and the absorption most for light polarised perpendicular to its layers. In our tests on four layered semiconductors, that index less the one within the layers was 0.2 to 0.6 too high, so a large birefringence may be half the real one, and a small one many times too small or of the wrong sign.", "In our tests on five halides of Tl or Pb, HSE06's gap with the coupling was 0.4 to 1.0 eV narrower than the measured one.", "The remaining notes are on the crystal's structure and ground state.", "Without spin–orbit coupling, the gap in r²SCAN+rVV10 of a halide of Tl or Pb is typically about 10% too narrow.", "With spin–orbit coupling a gap in r²SCAN+rVV10 is usually too narrow, so it needn't be nearer the real one than the gap without."], "structure": {"cell": {"a": 4.701, "c": 13.461}, "sites": [["Cs", "2a", 0, 0, 0], ["Pb", "4e", 0, 0, 0.3281], ["F", "2b", 0, 0, 0.5], ["F", "8g", 0, 0.5, 0.1403]], "relaxed_in": "r²SCAN+rVV10", "starting_structure": "a calculated one from the Alexandria database"}, "values": {"refractive_index_at_long_wavelengths": 1.83, "electronic_permittivity": 3.33, "refractive_index_at_589_nm": 1.87, "refractive_index_at_589_nm_by_polarisation": {"across c": 1.9, "along c": 1.81}, "birefringence_at_long_wavelengths": 0.072, "birefringence_at_589_nm": 0.085, "abbe_number": 24, "onset_of_direct_absorption_at_1_per_μm_eV": 4.27, "onset_above_band_gap_eV": 0.0, "onset_of_direct_absorption_at_10_per_μm_eV": 4.67, "direct_absorption_at_589_nm_per_μm": 0, "efficiency_of_an_ideal_solar_cell_0.5_μm_thick_by_direct_absorption_percent": 0.0}, "ground_state": {"method": "r²SCAN+rVV10", "program": "dft", "energy_above_hull_meV_per_atom": 15, "magnetic_order": "none"}, "notes_on_the_results": {"notes": ["Every transition is moved up by 0.65 eV, which without the coupling would make the least direct gap 4.77 eV, as in HSE06. The coupling narrows r²SCAN's least direct gap by 0.50 eV, to 3.62 eV, which the shift makes 4.27 eV. It narrows r²SCAN's band gap by 0.50 eV, and the same change turns the 4.77 eV in HSE06 into 4.27 eV.", "Some polarisation reaches 1 per μm at 4.27 eV, and at 4.39 eV all of them do, a spread of 0.12 eV. By axis, it is first reached at 4.27 eV across c and 4.39 eV along c.", "Up to 11 eV, the mean ε₂, smoothed by 0.1 eV, has peaks of 3.7 at 5.5 eV, 2.9 at 6.3 eV, 3.4 at 7.5 eV and 3.2 at 8.4 eV.", "Without the coupling, by the same functional and shift, absorption would reach 1 per μm at 4.77 eV, which is at its band gap of 4.77 eV; the spread between polarisations would be 0.84 eV; the index at 589 nm would be 1.84; the Abbe number would be 29.5; a film's efficiency would be 0.0%."]}, "run_times": {"this_property": ["r²SCAN single point, 2 runs (8 atoms): 5 s (75 k-points) and 8 s (243 k-points) on 4 vCPUs (Intel Xeon).", "r²SCAN single point with band energies, 2 runs (8 atoms, 75 k-points): 6 s (bands at 4 k-points) and 13 s (bands at 55 k-points) on 4 vCPUs (Intel Xeon).", "HSE06 single point with band energies (8 atoms, 32 k-points, bands at 2 k-points): 9 s on 16 vCPUs (Intel Xeon).", "r²SCAN+SOC single point with band energies (8 atoms, 75 k-points, with a search for the band edges over many further k-points): 4 s on 16 vCPUs (AMD EPYC).", "r²SCAN+SOC single point with independent-particle optics (8 atoms, 147 k-points, 18,375-point k-mesh for the optics, 132 bands): 10 min on 16 vCPUs (AMD EPYC).", "r²SCAN single point with independent-particle optics (8 atoms, 147 k-points, 18,375-point k-mesh for the optics, 66 bands): 33 s on 16 vCPUs (AMD EPYC).", "r²SCAN single point with independent-particle optics (8 atoms, 147 k-points, 66 bands, k·p interpolation between the k-points): 31 s on 4 vCPUs (Intel Xeon).", "Together these used 3.0 vCPU-hours."]}}